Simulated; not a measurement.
{"formula": "RbTlSe5", "space_group": "Cm", "property": "Bader charges", "method": {"name": "r²SCAN+rVV10, with Bader's analysis of the density", "program": "our DFT code", "known_error": "In our tests on over 100 crystals, our DFT code's and VASP's mean charges of an element differed by 0.01 e in the median, and by about 0.3 e at most, in perchlorates, where our DFT code's match a calculation with all the electrons."}, "notes": ["Sites are numbered by element in the order of the structure's list, and are given only where an element's atoms differ by 0.05 e or more.", "A Bader charge is not an oxidation state: in a salt it's usually smaller, and in an alloy it also counts how the atoms share the space.", "Our own script averages the atoms' charges, and gives any maximum of the density on a bond between two like atoms of a non-metal or metalloid to those atoms.", "The values leave out spin–orbit coupling.", "The remaining notes are on the crystal's structure and ground state.", "Without spin–orbit coupling, a narrow gap in r²SCAN+rVV10 of a compound of Sb, Te, Hg or Tl can be too wide as well as too narrow."], "structure": {"cell": {"a": 10.733, "b": 8.403, "c": 5.012, "beta": 116.44}, "sites": [["Rb", "2a", 0, 0, 0], ["Tl", "2a", 0.3706, 0, 0.7191], ["Se", "2a", 0.6782, 0, 0.3397], ["Se", "4b", 0.0863, 0.2748, 0.595], ["Se", "4b", 0.261, 0.2682, 0.0929]], "relaxed_in": "r²SCAN+rVV10", "starting_structure": "a calculated one from the Open Quantum Materials Database"}, "values": {"mean_charges_e": {"Rb": 0.8, "Tl": 0.57, "Se": -0.27}, "charges_of_unlike_sites_e": {"Se1": 0.02, "Se2": -0.35, "Se3": -0.34}, "mean_basin_volumes_Å3": {"Rb": 26.2, "Tl": 31.4, "Se": 29.0}}, "ground_state": {"method": "r²SCAN+rVV10", "program": "our DFT code", "energy_above_hull_meV_per_atom": 17, "magnetic_order": "none"}, "run_times": {"this_property": ["Our DFT code, r²SCAN+rVV10 single point with Bader charges (7 atoms, 196 k-points): 36 s on 4 vCPUs (Intel Xeon)."]}}